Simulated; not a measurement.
{"formula": "Fe3Co2", "space_group": "P4/mmm", "property": "Bader charges", "method": {"name": "r²SCAN, with Bader's analysis of the density", "program": "our DFT code", "known_error": "In our tests on over 100 crystals, our DFT code's and VASP's mean charges of an element differed by 0.01 e in the median, and by about 0.3 e at most, in perchlorates, where our DFT code's match a calculation with all the electrons."}, "notes": ["Sites are numbered by element in the order of the structure's list, and are given only where an element's atoms differ by 0.05 e or more.", "A Bader charge is not an oxidation state: in a salt it's usually smaller, and in an alloy it also counts how the atoms share the space.", "Our own script averages the atoms' charges, and gives any maximum of the density on a bond between two like atoms of a non-metal or metalloid to those atoms.", "Electrons between the atoms, as in an electride, count as an atom's unless the density has a maximum there.", "The remaining notes are on the crystal's structure and ground state.", "r²SCAN puts the magnetic metals Cr, Fe and Co too low in energy beside many of their compounds, so one that has been made can seem unstable, most of all where that element is among its competing phases.", "r²SCAN can give a metal moments that are too large, or that the real one lacks, and can choose the wrong order."], "caution": "The crystal's structure or ground state is in some doubt; see the notes after the results.", "values": {"mean_charges_e": {"Fe": 0.17, "Co": -0.26}, "charges_of_unlike_sites_e": {"Fe1": 0.27, "Fe2": -0.02, "Fe3": 0.26, "Fe4": 0.14}, "mean_basin_volumes_Å3": {"Fe": 11.2, "Co": 11.9}}, "structure": {"cell": {"a": 2.836, "c": 14.26}, "sites": [["Fe", "1a", 0, 0, 0], ["Fe", "1d", 0.5, 0.5, 0.5], ["Fe", "2g", 0, 0, 0.1996], ["Fe", "2g", 0, 0, 0.398], ["Co", "2h", 0.5, 0.5, 0.0994], ["Co", "2h", 0.5, 0.5, 0.2979]], "relaxed_in": "r²SCAN", "starting_structure": "a guess, made by putting other elements into another crystal's structure, and relaxing or resizing it with learned potentials"}, "ground_state": {"method": "r²SCAN", "program": "our DFT code", "energy_above_hull_meV_per_atom": 4, "magnetic_order": "ferromagnetic"}, "notes_on_the_results": {"notes": ["The remaining notes are on the crystal's structure and ground state.", "The crystal's relaxation moved far from the starting structure."]}, "run_times": {"this_property": ["Our DFT code, r²SCAN single point with Bader charges (10 atoms, 864 k-points, spin-polarised): 32 s on 16 vCPUs (AMD EPYC)."]}}